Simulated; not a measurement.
{"material": "Ag/Rh", "family": "boundaries between two metals", "design": {"metal": "Ag", "partner": "Rh"}, "subject": "The boundary between the closest-packed planes of two metals", "method": "The DFT code: r²SCAN with PAW at 420 eV and Gaussian smearing of 0.2 eV, extrapolated to none, with Fe, Co and Ni ferromagnetic. A periodic stack has five closest-packed layers of each metal, in the smallest cell of any rotation that matches within 3%, or else 5%. The learned potential PET-OMat picks the best of 16 translations and sets the stack's period, and DFT then relaxes the atoms. Co is fcc. The clean faces are slabs of eight layers.", "check_against_measurements": {"summary": "Seven pairs were compared with values from hot multilayers and particles: Ag/Ni (0.76 J/m² for epitaxial layers, Josell 1993, or 0.44, Lewis 2000, while ours is turned by 30°), Ag/Co and Ag/Fe (An 2002 and 2003), Al/Pb (Shi 2002), Cu/Co (Watanabe 2008), Cu/Fe (0.52 to 3.3, Monzen 2002 and others) and Cu/Mo (only the geometric mean of an estimate of 0.5 to 2.0, Yeom 2024). The change between two pairs was 0.19 J/m² off, against 0.51 for predicting no change, but for the two pairs that were measured lowest, ours were 4.0 and 2.1 times the values for the same planes. No pair with Au or an hcp metal was checked, and nor was the work of separation.", "properties": {"energy of the boundary between the two metals": {"bar": "missed, with an error of 0.58 in the logarithm of the ratio between two pairs, against a bar of 0.45 and 1.07 for predicting no change, though it met an easier bar of 0.30 J/m² in their difference", "least_change_taken_as_resolved": "0.3 J/m²"}}}, "limits": "The boundary is abrupt, clean and at 0 K, and whether the two metals would mix or react there isn't tested. Its rotation is the one that gives a small cell, which needn't be the lowest in energy, and a real film may choose another. The result is the mean of the stack's two boundaries.", "values": [{"property": "energy of the boundary between the two metals", "value": 0.831, "unit": "J/m²"}, {"property": "work of separation", "value": 2.349, "unit": "J/m²"}], "report": "Ag is fcc, with neighbours 2.903 Å apart in its (111) plane, whose clean face costs 0.91 J/m².\nRh is fcc, with neighbours 2.687 Å apart in its (111) plane, whose clean face costs 2.27 J/m².\nThe joint's cell sets 13 Ag against 16 Rh in each of five layers. To fit, their closest-packed rows are turned 14° apart, and they share a mismatch of 2.7%. The learned potential PET-OMat found and first relaxed its structure, and r²SCAN in the DFT code relaxed its atoms further if its forces asked for that. The stack's period is the potential's, and DFT's stress corrects the energy for it.\nAt 0 K the boundary costs 0.83 J/m² over the equally strained crystals. Parting it into the two unstrained, clean faces takes 2.35 J/m².", "cells": [{"cell": "periodic stack of the two metals", "k_mesh": [4, 4, 2], "energy_eV": -1007466.7343451822, "stress_GPa": [[-2.3955, -0.0369, -0.0433], [-0.0369, -2.3581, 0.0264], [-0.0433, 0.0264, -0.4811]], "total_site_moment_bohr_magnetons": 0.0, "start_made_by": "relaxation in the learned potential PET-OMat", "start_angstrom": {"symbols": ["Ag", "Ag", "Ag", "Ag", "Ag", "Ag", "Ag", "Ag", "Ag", "Ag", "Ag", "Ag", "Ag", "Ag", "Ag", "Ag", "Ag", "Ag", "Ag", "Ag", "Ag", "Ag", "Ag", "Ag", "Ag", "Ag", "Ag", "Ag", "Ag", "Ag", "Ag", "Ag", "Ag", "Ag", "Ag", "Ag", "Ag", "Ag", "Ag", "Ag", "Ag", "Ag", "Ag", "Ag", "Ag", "Ag", "Ag", "Ag", "Ag", "Ag", "Ag", "Ag", "Ag", "Ag", "Ag", "Ag", "Ag", "Ag", "Ag", "Ag", "Ag", "Ag", "Ag", "Ag", "Ag", "Rh", "Rh", "Rh", "Rh", "Rh", "Rh", "Rh", "Rh", "Rh", "Rh", "Rh", "Rh", "Rh", "Rh", "Rh", "Rh", "Rh", "Rh", "Rh", "Rh", "Rh", "Rh", "Rh", "Rh", "Rh", "Rh", "Rh", "Rh", "Rh", "Rh", "Rh", "Rh", "Rh", "Rh", "Rh", "Rh", "Rh", "Rh", "Rh", "Rh", "Rh", "Rh", "Rh", "Rh", "Rh", "Rh", "Rh", "Rh", "Rh", "Rh", "Rh", "Rh", "Rh", "Rh", "Rh", "Rh", "Rh", "Rh", "Rh", "Rh", "Rh", "Rh", "Rh", "Rh", "Rh", "Rh", "Rh", "Rh", "Rh", "Rh", "Rh", "Rh", "Rh", "Rh", "Rh", "Rh", "Rh", "Rh", "Rh", "Rh"], "cell": [[10.606201, 0.0, 0.0], [5.303101, 9.18524, 0.0], [-0.403424, -1.390152, 23.013789]], "positions": [[12.92687, 8.43935, 0.063355], [11.913628, 7.203781, 2.434304], [10.721974, 6.005189, 4.746775], [13.155806, 8.422972, 7.062429], [11.956987, 7.210294, 9.331608], [12.361512, 5.568352, 0.1605], [11.163408, 4.34615, 2.426956], [9.91393, 3.183503, 4.756046], [12.404065, 5.566076, 7.058121], [11.39121, 4.331888, 9.428457], [11.797083, 2.689739, 0.046836], [10.348836, 1.584001, 2.367209], [9.10103, 0.399436, 4.733163], [11.577398, 2.719837, 7.070196], [10.35863, 1.657938, 9.4486], [10.155462, 7.486077, 0.059534], [9.054979, 6.427864, 2.397588], [7.865742, 5.310549, 4.765061], [10.303374, 7.639863, 7.060214], [9.182353, 6.267928, 9.434776], [9.581963, 4.602994, 0.065626], [8.281908, 3.641612, 2.428271], [7.048246, 2.494475, 4.786632], [9.539694, 4.781542, 7.100605], [8.250004, 3.578341, 9.458883], [8.656567, 1.921472, 0.043246], [7.436016, 0.863891, 2.420508], [6.224899, -0.322688, 4.752718], [8.667776, 1.999473, 7.121336], [7.222635, 0.896612, 9.442073], [7.363098, 6.940078, 0.038975], [6.209816, 5.798584, 2.388686], [5.023447, 4.630223, 4.774997], [7.500708, 6.966744, 7.102496], [6.347104, 5.820274, 9.452696], [6.750866, 4.156999, 0.048729], [5.450405, 2.987778, 2.425787], [4.203706, 1.79098, 4.745545], [6.649877, 4.148498, 7.121481], [5.358293, 3.050255, 9.460222], [5.760488, 1.396861, 0.043081], [4.620877, 0.107857, 2.376937], [3.383821, -1.049149, 4.716911], [5.753817, 1.322855, 7.109444], [4.441365, -0.045156, 9.430697], [4.530649, 6.499917, 0.05559], [3.40773, 5.127969, 2.431028], [2.183119, 3.90513, 4.738752], [4.656188, 6.338676, 7.094071], [3.552904, 5.282231, 9.433813], [3.964904, 3.634039, 0.05845], [2.654428, 2.258287, 2.380617], [1.359579, 1.087699, 4.703834], [3.78622, 3.474232, 7.114894], [2.641702, 2.185162, 9.447659], [3.045785, 0.528146, 0.031954], [1.757536, -0.568803, 2.36983], [0.541338, -1.729085, 4.725971], [2.956225, 0.59415, 7.064352], [1.656074, -0.581488, 9.442125], [0.161774, 0.003723, 0.031189], [-1.132077, -1.1981, 2.388157], [-2.31343, -2.422602, 4.744487], [0.126237, -0.059821, 7.061986], [-1.173262, -1.024685, 9.425573], [21.293739, 9.523166, 11.901606], [19.911126, 8.765975, 14.055183], [18.580912, 7.978273, 16.256383], [21.238937, 9.504137, 18.473537], [19.903637, 8.743522, 20.637005], [19.918959, 7.267566, 11.90127], [18.575993, 6.456946, 14.039373], [17.252306, 5.681263, 16.252614], [19.912803, 7.216579, 18.464932], [18.607379, 6.473372, 20.67638], [18.568381, 4.952153, 11.830217], [17.250126, 4.152317, 14.019581], [15.924123, 3.384379, 16.249673], [18.569947, 4.927746, 18.465539], [17.255358, 4.153358, 20.644249], [17.289333, 2.607995, 11.83631], [15.934802, 1.865902, 14.047526], [14.601057, 1.088803, 16.253344], [17.240974, 2.618684, 18.474589], [15.901033, 1.830506, 20.670612], [18.606783, 9.531923, 11.836625], [17.265465, 8.744226, 14.030782], [15.937965, 7.973654, 16.25739], [18.572265, 9.496269, 18.458508], [17.217433, 8.753514, 20.670352], [17.251283, 7.210441, 11.861465], [15.936103, 6.434502, 14.038491], [14.610093, 5.677027, 16.252829], [17.256379, 7.209922, 18.485975], [15.937887, 6.410468, 20.677012], [15.899723, 4.889413, 11.828403], [14.594071, 4.145324, 14.03979], [13.270222, 3.379108, 16.239305], [15.929901, 4.905523, 18.466975], [14.586728, 4.094068, 20.607691], [14.604836, 2.617283, 11.868253], [13.267766, 1.858682, 14.032299], [11.947316, 1.082863, 16.241978], [14.595646, 2.596863, 18.451741], [13.213278, 1.836892, 20.606305], [15.936045, 9.471817, 11.837394], [14.624462, 8.725049, 14.055504], [13.288944, 7.978862, 16.265841], [15.920035, 9.510239, 18.457514], [14.602358, 8.740251, 20.637527], [14.5839, 7.150841, 11.894831], [13.27815, 6.433639, 14.078727], [11.949463, 5.681117, 16.25273], [14.620707, 7.208963, 18.465903], [13.320479, 6.398487, 20.610468], [13.220301, 4.900651, 11.900301], [11.923908, 4.143459, 14.05009], [10.610073, 3.38308, 16.23978], [13.289279, 4.905317, 18.42712], [11.948657, 4.14587, 20.530429], [11.915367, 2.629116, 11.838334], [10.621311, 1.841871, 14.032471], [9.297926, 1.088278, 16.252771], [11.935087, 2.611038, 18.419299], [10.581367, 1.891428, 20.595626], [13.317114, 9.467954, 11.909403], [11.965642, 8.74997, 14.086353], [10.628776, 7.983314, 16.26672], [13.278935, 9.520449, 18.47314], [11.98522, 8.732588, 20.667913], [11.949864, 7.212781, 11.975322], [10.610503, 6.456044, 14.079354], [9.288505, 5.685249, 16.252814], [11.976454, 7.218705, 18.455718], [10.680094, 6.459445, 20.603172], [10.578348, 4.961411, 11.895961], [9.279195, 4.152462, 14.04033], [7.960785, 3.388454, 16.247963], [10.622505, 4.927532, 18.425684], [9.315344, 4.211004, 20.607821], [9.296845, 2.619853, 11.868496], [7.980428, 1.850958, 14.047877], [6.648614, 1.094081, 16.263962], [9.276052, 2.636728, 18.448829], [7.964216, 1.89109, 20.668013]]}, "relaxed_by_dft_angstrom": {"symbols": ["Ag", "Ag", "Ag", "Ag", "Ag", "Ag", "Ag", "Ag", "Ag", "Ag", "Ag", "Ag", "Ag", "Ag", "Ag", "Ag", "Ag", "Ag", "Ag", "Ag", "Ag", "Ag", "Ag", "Ag", "Ag", "Ag", "Ag", "Ag", "Ag", "Ag", "Ag", "Ag", "Ag", "Ag", "Ag", "Ag", "Ag", "Ag", "Ag", "Ag", "Ag", "Ag", "Ag", "Ag", "Ag", "Ag", "Ag", "Ag", "Ag", "Ag", "Ag", "Ag", "Ag", "Ag", "Ag", "Ag", "Ag", "Ag", "Ag", "Ag", "Ag", "Ag", "Ag", "Ag", "Ag", "Rh", "Rh", "Rh", "Rh", "Rh", "Rh", "Rh", "Rh", "Rh", "Rh", "Rh", "Rh", "Rh", "Rh", "Rh", "Rh", "Rh", "Rh", "Rh", "Rh", "Rh", "Rh", "Rh", "Rh", "Rh", "Rh", "Rh", "Rh", "Rh", "Rh", "Rh", "Rh", "Rh", "Rh", "Rh", "Rh", "Rh", "Rh", "Rh", "Rh", "Rh", "Rh", "Rh", "Rh", "Rh", "Rh", "Rh", "Rh", "Rh", "Rh", "Rh", "Rh", "Rh", "Rh", "Rh", "Rh", "Rh", "Rh", "Rh", "Rh", "Rh", "Rh", "Rh", "Rh", "Rh", "Rh", "Rh", "Rh", "Rh", "Rh", "Rh", "Rh", "Rh", "Rh", "Rh", "Rh", "Rh", "Rh", "Rh", "Rh"], "cell": [[10.606201, 0.0, 0.0], [5.303101, 9.18524, 0.0], [-0.403424, -1.390152, 23.013789]], "positions": [[12.937453, 8.437402, 0.08585], [11.914979, 7.206713, 2.440752], [10.7205, 6.005575, 4.74687], [13.157873, 8.418976, 7.056271], [11.95408, 7.209378, 9.312481], [12.363735, 5.561842, 0.179014], [11.16034, 4.349423, 2.434826], [9.913185, 3.183372, 4.755894], [12.402167, 5.562225, 7.051321], [11.379984, 4.33154, 9.405709], [11.789655, 2.688748, 0.066802], [10.347997, 1.58817, 2.374744], [9.101624, 0.399593, 4.734269], [11.575689, 2.715426, 7.060796], [10.355483, 1.65169, 9.422057], [10.162683, 7.486862, 0.078093], [9.051815, 6.432013, 2.404565], [7.865079, 5.309975, 4.767122], [10.303344, 7.639699, 7.052522], [9.180379, 6.272669, 9.414542], [9.579306, 4.613468, 0.090743], [8.279013, 3.645713, 2.439535], [7.048274, 2.493769, 4.791494], [9.538782, 4.776969, 7.095867], [8.246545, 3.577987, 9.440533], [8.659138, 1.928398, 0.06972], [7.437538, 0.867427, 2.4304], [6.225683, -0.322638, 4.753471], [8.66715, 1.994159, 7.115344], [7.225246, 0.89421, 9.423722], [7.362802, 6.942458, 0.058709], [6.206772, 5.802082, 2.398117], [5.023293, 4.631135, 4.776793], [7.503699, 6.963543, 7.093776], [6.346321, 5.817267, 9.433209], [6.745522, 4.157742, 0.077082], [5.450247, 2.988272, 2.437957], [4.20373, 1.791511, 4.745902], [6.650527, 4.145141, 7.116428], [5.358279, 3.052942, 9.442089], [5.764839, 1.39267, 0.070279], [4.620872, 0.108819, 2.384481], [3.384398, -1.048708, 4.715382], [5.75372, 1.322462, 7.104654], [4.4465, -0.038949, 9.406078], [4.529785, 6.492704, 0.075783], [3.407491, 5.128289, 2.439101], [2.182398, 3.905812, 4.73831], [4.658979, 6.334852, 7.088267], [3.545589, 5.280805, 9.415266], [3.958593, 3.621686, 0.083881], [2.65381, 2.260266, 2.386397], [1.359719, 1.088907, 4.699425], [3.785446, 3.473622, 7.108026], [2.637666, 2.18666, 9.42086], [3.044369, 0.525432, 0.049888], [1.756654, -0.564949, 2.375311], [0.542693, -1.727842, 4.724709], [2.956382, 0.593595, 7.053243], [1.660898, -0.583124, 9.414226], [0.161208, 0.001417, 0.050146], [-1.130753, -1.194866, 2.394802], [-2.311986, -2.422505, 4.744799], [0.128929, -0.063867, 7.052079], [-1.171203, -1.033456, 9.401906], [21.285925, 9.522874, 11.894622], [19.909286, 8.764921, 14.052603], [18.582264, 7.979429, 16.256855], [21.237441, 9.505218, 18.476569], [19.906255, 8.746129, 20.649013], [19.916367, 7.266742, 11.891545], [18.577911, 6.455823, 14.035762], [17.253122, 5.681232, 16.25258], [19.909255, 7.216283, 18.468734], [18.604601, 6.473903, 20.682429], [18.569234, 4.949769, 11.823566], [17.252207, 4.152492, 14.018537], [15.924315, 3.383034, 16.248522], [18.566344, 4.927152, 18.469717], [17.253747, 4.151997, 20.657827], [17.287542, 2.608451, 11.830234], [15.934363, 1.866524, 14.042428], [14.601881, 1.088627, 16.25286], [17.240688, 2.619771, 18.477274], [15.905307, 1.833493, 20.680813], [18.602555, 9.529979, 11.825608], [17.265703, 8.743051, 14.028059], [15.937131, 7.973438, 16.259008], [18.572544, 9.495845, 18.463424], [17.219975, 8.754229, 20.675487], [17.253019, 7.212226, 11.847461], [15.939799, 6.435562, 14.034844], [14.609144, 5.675565, 16.252659], [17.254206, 7.209994, 18.486759], [15.937641, 6.41371, 20.682526], [15.903256, 4.889584, 11.821528], [14.597616, 4.146296, 14.035859], [13.269853, 3.379311, 16.241339], [15.92807, 4.906706, 18.470105], [14.589741, 4.096074, 20.615841], [14.602411, 2.616315, 11.856235], [13.269489, 1.857581, 14.028883], [11.947208, 1.083988, 16.244832], [14.597289, 2.597594, 18.453734], [13.221342, 1.839139, 20.612617], [15.937055, 9.47517, 11.826737], [14.626281, 8.726807, 14.052976], [13.289077, 7.977462, 16.262634], [15.920096, 9.51094, 18.46287], [14.600642, 8.742807, 20.649992], [14.589855, 7.156677, 11.887906], [13.280358, 6.435599, 14.069074], [11.95025, 5.680994, 16.252448], [14.619131, 7.211217, 18.469813], [13.316613, 6.405949, 20.613835], [13.224255, 4.898263, 11.894505], [11.927871, 4.141583, 14.04844], [10.611507, 3.384546, 16.242381], [13.286591, 4.906106, 18.435954], [11.947809, 4.14808, 20.551297], [11.919187, 2.627403, 11.829218], [10.622428, 1.841708, 14.028696], [9.298716, 1.088437, 16.252611], [11.935532, 2.612194, 18.429915], [10.580506, 1.890672, 20.605585], [13.319123, 9.470895, 11.899645], [11.965032, 8.749265, 14.075718], [10.630683, 7.982841, 16.263953], [13.278133, 9.520622, 18.476319], [11.981935, 8.735036, 20.675475], [11.951526, 7.212927, 11.954052], [10.613492, 6.455582, 14.069586], [9.2911, 5.686552, 16.252434], [11.97287, 7.220684, 18.456149], [10.676603, 6.463526, 20.608601], [10.583177, 4.955542, 11.891416], [9.281036, 4.150634, 14.035622], [7.963186, 3.388816, 16.24619], [10.620174, 4.926435, 18.435303], [9.310087, 4.205956, 20.615114], [9.299413, 2.618987, 11.855378], [7.980284, 1.850859, 14.042555], [6.650279, 1.093009, 16.260571], [9.274172, 2.635434, 18.451711], [7.963606, 1.88818, 20.677569]]}}], "run_times": ["r²SCAN equation of state in the DFT code, 2 runs (1 atoms): 7 to 14 s each on 16 vCPUs (AMD EPYC, Intel Xeon).", "search for the joint's structure with the learned potential PET-OMat (145 atoms): 89 s on 16 vCPUs (AMD EPYC).", "r²SCAN relaxation (145 atoms): 565 s on 60 vCPUs (AMD EPYC).", "r²SCAN energy of the strained crystal, 4 runs (1 atoms): 7 to 38 s each on 16 vCPUs (AMD EPYC, Intel Xeon).", "r²SCAN relaxation, 2 runs (8 atoms): 14 to 19 s each on 16 vCPUs (AMD EPYC, Intel Xeon)."]}